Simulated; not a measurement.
{"formula": "Cs6MgCl8", "space_group": "Fm-3m", "property": "spin–orbit splittings at the band edges", "method": {"name": "r²SCAN with spin–orbit coupling", "program": "dft", "known_error": "In our tests on 11 semiconductors with no atom heavier than tellurium, r²SCAN's split-off energies were typically 5% under the measured ones (in Carrier and Wei, arXiv:cond-mat/0403409), while its gaps are usually too narrow, and its spin splittings have had only one test against measurement (Sakano et al., arXiv:1205.3005)."}, "notes": ["The bands, and so the gap, were made self-consistent with spin–orbit coupling, with no atom moved.", "The crystal has an inversion, which with time reversal keeps every level twofold, so no band's spins are split.", "The remaining notes are on the crystal's structure and ground state.", "The gap of a halide in r²SCAN+rVV10 is typically 25 to 35% too narrow, by our tests."], "structure": {"cell": {"a": 13.493}, "sites": [["Cs", "24d", 0, 0.25, 0.25], ["Mg", "4a", 0, 0, 0], ["Cl", "8c", 0.25, 0.25, 0.25], ["Cl", "24e", 0.1908, 0, 0]], "relaxed_in": "r²SCAN+rVV10", "starting_structure": "a calculated one, made by putting other elements into a structure from the Materials Project or the Crystallography Open Database and relaxing it with the learned potential PET-OMat"}, "values": {"r²SCAN_gap_without_the_coupling_eV": 4.88, "r²SCAN_gap_with_the_coupling_eV": 4.86, "valence_top_at": "X", "conduction_bottom_at": "Γ", "valence_spin_splitting_meV": 0, "valence_spin_splitting_coefficient_α_eV_Å": 0, "conduction_spin_splitting_meV": 0, "conduction_spin_splitting_coefficient_α_eV_Å": 0}, "ground_state": {"method": "r²SCAN+rVV10", "program": "dft", "energy_above_hull_meV_per_atom": 76, "magnetic_order": "none"}, "notes_on_the_results": {"notes": ["Without the coupling, neither edge is a threefold level that lies clear of the other bands, so no split-off energy is given."]}, "run_times": {"this_property": ["r²SCAN single point, 2 runs (15 atoms): 10 s (16 k-points) and 17 s (4×4×4 k-mesh) on 4 vCPUs (Intel Xeon).", "r²SCAN single point with band energies, 3 runs (15 atoms, 16 k-points): from 19 s (bands at 12 k-points) to 27 s (bands at 22 k-points) on 4 vCPUs (Intel Xeon), summing to 69 s.", "r²SCAN+SOC single point with band energies (15 atoms, 16 k-points, with a search for the band edges over many further k-points): 10 s on 16 vCPUs (Intel Xeon).", "Together these used 9.1 vCPU-minutes."]}}